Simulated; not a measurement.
{"formula": "Zr4Bi3", "space_group": "I-43d", "property": "Bader charges", "method": {"name": "r²SCAN, with Bader's analysis of the density", "program": "our DFT code", "known_error": "In our tests on over 100 crystals, our DFT code's and VASP's mean charges of an element differed by 0.01 e in the median, and by about 0.3 e at most, in perchlorates, where our DFT code's match a calculation with all the electrons."}, "notes": ["A Bader charge is not an oxidation state: in a salt it's usually smaller, and in an alloy it also counts how the atoms share the space.", "Our own script averages the atoms' charges, and gives any maximum of the density on a bond between two like atoms of a non-metal or metalloid to those atoms.", "Electrons between the atoms, as in an electride, count as an atom's unless the density has a maximum there.", "The values leave out spin–orbit coupling."], "values": {"mean_charges_e": {"Zr": 1.08, "Bi": -1.44}, "mean_basin_volumes_Å3": {"Zr": 18.4, "Bi": 32.8}}, "structure": {"cell": {"a": 8.825}, "sites": [["Zr", "16c", 0.0801, 0.0801, 0.0801], ["Bi", "12a", 0.375, 0, 0.25]], "relaxed_in": "r²SCAN", "starting_structure": "a calculated one, made by putting other elements into a structure from the Materials Project or the Crystallography Open Database and relaxing it with the learned potential PET-OMat"}, "ground_state": {"method": "r²SCAN", "program": "our DFT code", "energy_above_hull_meV_per_atom": 46, "magnetic_order": "none"}, "run_times": {"this_property": ["Our DFT code, r²SCAN single point with Bader charges (14 atoms, 7×7×7 k-mesh): 29 s on 4 vCPUs (AMD EPYC)."]}}